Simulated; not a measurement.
{"material": "amorphous Al₁O₀.₆N₀.₆ on InP", "family": "amorphous insulators on silicon, germanium and other cubic channels", "design": {"channel": "InP", "host": "Al", "guest": "Al", "share": 0.5, "nitrogen": 0.5}, "what": "one periodic stack of amorphous Al₁O₀.₆N₀.₆ and InP(001), with two interfaces", "formula": "Al87In48N57O57P40", "method": "A stack is periodic, with two abrupt interfaces on InP(001), and has no native oxide, interlayer, hydrogen or fixed charge. Both of the channel's faces end in In. The insulator has just enough extra anions to take the electrons of the faces' cut bonds. The insulator was melted and quenched between the faces by the learned potential PET-MAD, with every mass set to 25 u, under restraints that keep the channel whole, its back bonds free of anions, the anions apart and the film unpolarised. Then r²SCAN relaxed it for up to about eight steps at one k-point, with the channel's inner planes held, and lined up the two sides by the potentials at their atoms. The insulator's edges are medians over 6 cells of the glass alone, which PET-MAD quenched and r²SCAN relaxed. They are from PBE0 with 1/ε∞ of exact exchange, in one snapshot of PET-MAD's zero-point and 300 K vibrations. The channel's edges are HSE06's at r²SCAN's lattice, with the valence edge raised as spin–orbit coupling raises r²SCAN's. The code is our DFT code, but for the channel's lattice and spin–orbit shift and the glass's ε∞, which are VASP's.", "check_against_measurements": {"summary": "This method failed its check, against internal photoemission from one group on 12 channels and photoemission from seven groups on silicon. Between channels, a change in the insulator's conduction edge over the channel's valence edge was 0.68 eV off (root mean square), where 0.5 was allowed and predicting no change gives 0.70. A change of insulator was 0.69 eV off for electrons, against 0.64, and 0.87 for holes, against 0.92. Without silica, both were about twice as far off as predicting no change. Against internal photoemission, the conduction edges of insulators other than silica lay 0.5 eV too low on silicon, on average, and 0.5 eV too high on germanium. Barriers for holes were 0.7 eV too high on average, and Al₂O₃'s and HfO₂'s on silicon 0.9 to 2.3 eV too high. Nine of the alloy channels weren't compared, SiGe among them. The channel's gap, which the barrier for electrons subtracts, is unchecked, as are the density, the permittivity and the bonds.", "properties": {}}, "caveats": ["The potential feels no long-range field, and it sets where the ions near the interface end up, and so the interface's dipole. Melting eight pairs again in r²SCAN moved their mean barriers by up to 0.7 eV, and the standard errors leave that out.", "A stack has a gap if r²SCAN gives it over 0.3 eV at its one k-point. The others are averaged in, and the mean is unsound if they are the majority.", "By our own rule, a cell is partly crystallised if its cations' strongest Bragg peak is over half a perfect crystal's. Glassy ones have 0.15 to 0.4 of it, and some lie between.", "The hybrid's gaps of these glasses can miss those of real films by about 2 eV either way. Silica's is 9.9 eV against a measured 8.9 (Afanas'ev and Stesmans, 2000)."], "against_photoemission": "This very pair wasn't compared. In the check's Al₂O₃ on InP, the insulator's conduction edge over the channel's valence edge is within 0.1 eV of one group's measured value, and the barrier for holes is 1.08 eV above what follows from that group's gap of the insulator. Nitrogen moves the valence edge, and this design may miss by another amount.", "this_stack": {"electron_barrier_ev": 2.132, "hole_barrier_ev": 1.236, "r2scan_gap_at_one_k_point_ev": 0.819}, "mean_of_all_stacks": {"electron_barrier_ev": 2.004, "hole_barrier_ev": 1.364, "percent_with_a_gap": 80.0}, "partly_crystallised": false, "strongest_bragg_peak_of_the_cations": 0.241, "mean_atom_of_the_channel_faces": {"bonds_to_insulator_anions": 1.938, "bonds_to_insulator_cations": 0.438, "bonds_along_the_face": 0.0, "share_with_under_four_bonds": 0.125}, "largest_force_left_ev_angstrom": 0.092, "quench_ps": 13.8, "structure_from_learned_potential": {"lattice_angstrom": [[11.81, 0.0, 0.0], [0.0, 11.81, 0.0], [0.0, 0.0, 33.89]], "sites_fractional": [["In", 0.0022, 0.003, 0.4331], ["In", 0.2607, 0.2017, 0.4461], ["In", 0.0212, 0.503, 0.4378], ["In", 0.2421, 0.752, 0.429], ["In", 0.5575, 0.0376, 0.4331], ["In", 0.7832, 0.291, 0.4337], ["In", 0.5671, 0.5609, 0.4311], ["In", 0.7751, 0.764, 0.4224], ["P", 0.1477, 0.3627, 0.4], ["P", 0.3937, 0.1252, 0.3946], ["P", 0.1278, 0.8842, 0.3872], ["P", 0.3907, 0.6325, 0.3949], ["P", 0.6348, 0.3914, 0.3915], ["P", 0.8849, 0.1399, 0.3925], ["P", 0.6384, 0.8881, 0.3869], ["P", 0.8986, 0.6204, 0.3878], ["In", 0.0144, 0.2608, 0.3497], ["In", 0.2601, 0.0081, 0.348], ["In", 0.0077, 0.756, 0.3457], ["In", 0.2557, 0.498, 0.3518], ["In", 0.5068, 0.26, 0.3491], ["In", 0.764, 0.0145, 0.3464], ["In", 0.5062, 0.7592, 0.3473], ["In", 0.7608, 0.5089, 0.3462], ["P", 0.125, 0.125, 0.3049], ["P", 0.375, 0.375, 0.3049], ["P", 0.125, 0.625, 0.3049], ["P", 0.375, 0.875, 0.3049], ["P", 0.625, 0.125, 0.3049], ["P", 0.875, 0.375, 0.3049], ["P", 0.625, 0.625, 0.3049], ["P", 0.875, 0.875, 0.3049], ["In", 0.0, 0.0, 0.2614], ["In", 0.25, 0.25, 0.2614], ["In", 0.0, 0.5, 0.2614], ["In", 0.25, 0.75, 0.2614], ["In", 0.5, 0.0, 0.2614], ["In", 0.75, 0.25, 0.2614], ["In", 0.5, 0.5, 0.2614], ["In", 0.75, 0.75, 0.2614], ["P", 0.125, 0.375, 0.2178], ["P", 0.375, 0.125, 0.2178], ["P", 0.125, 0.875, 0.2178], ["P", 0.375, 0.625, 0.2178], ["P", 0.625, 0.375, 0.2178], ["P", 0.875, 0.125, 0.2178], ["P", 0.625, 0.875, 0.2178], ["P", 0.875, 0.625, 0.2178], ["In", 0.0, 0.25, 0.1742], ["In", 0.25, 0.0, 0.1742], ["In", 0.0, 0.75, 0.1742], ["In", 0.25, 0.5, 0.1742], ["In", 0.5, 0.25, 0.1742], ["In", 0.75, 0.0, 0.1742], ["In", 0.5, 0.75, 0.1742], ["In", 0.75, 0.5, 0.1742], ["P", 0.125, 0.125, 0.1307], ["P", 0.375, 0.375, 0.1307], ["P", 0.125, 0.625, 0.1307], ["P", 0.375, 0.875, 0.1307], ["P", 0.625, 0.125, 0.1307], ["P", 0.875, 0.375, 0.1307], ["P", 0.625, 0.625, 0.1307], ["P", 0.875, 0.875, 0.1307], ["In", 0.9939, 0.0088, 0.0867], ["In", 0.2428, 0.2541, 0.088], ["In", 0.9899, 0.5138, 0.0838], ["In", 0.2397, 0.7564, 0.0901], ["In", 0.492, 0.0092, 0.0862], ["In", 0.7528, 0.2478, 0.0867], ["In", 0.5024, 0.5062, 0.0866], ["In", 0.7537, 0.7454, 0.0841], ["P", 0.12, 0.3797, 0.0416], ["P", 0.3671, 0.1411, 0.0422], ["P", 0.1547, 0.9099, 0.0505], ["P", 0.3724, 0.6465, 0.0453], ["P", 0.6505, 0.3942, 0.0443], ["P", 0.8703, 0.1342, 0.0369], ["P", 0.6213, 0.8836, 0.0417], ["P", 0.8839, 0.645, 0.0344], ["In", 0.9843, 0.2885, 0.9913], ["In", 0.2558, 0.0635, 0.9802], ["In", 0.0118, 0.8509, 0.002], ["In", 0.2763, 0.4881, 0.0086], ["In", 0.5007, 0.2866, 0.0111], ["In", 0.7484, 0.9885, 0.9936], ["In", 0.4616, 0.8089, 0.9998], ["In", 0.7714, 0.5034, 0.9873], ["Al", 0.1489, 0.1689, 0.5143], ["Al", 0.8884, 0.4406, 0.6144], ["O", 0.3132, 0.8786, 0.6321], ["Al", 0.5503, 0.0865, 0.8507], ["O", 0.4127, 0.9565, 0.967], ["Al", 0.2455, 0.2936, 0.8218], ["Al", 0.8578, 0.582, 0.6915], ["O", 0.4788, 0.6649, 0.8051], ["O", 0.3703, 0.8971, 0.5462], ["O", 0.0878, 0.0371, 0.8926], ["Al", 0.053, 0.7454, 0.7105], ["O", 0.8243, 0.8721, 0.7643], ["N", 0.7472, 0.139, 0.6168], ["O", 0.743, 0.0692, 0.5224], ["N", 0.5288, 0.4974, 0.572], ["Al", 0.3871, 0.4392, 0.5955], ["N", 0.5357, 0.9244, 0.7675], ["Al", 0.3329, 0.713, 0.7128], ["Al", 0.6875, 0.9371, 0.7968], ["O", 0.939, 0.1371, 0.5757], ["Al", 0.8163, 0.5493, 0.4841], ["N", 0.251, 0.1957, 0.9325], ["N", 0.9772, 0.1952, 0.9379], ["Al", 0.4885, 0.542, 0.9465], ["Al", 0.5598, 0.7639, 0.7759], ["Al", 0.9105, 0.3267, 0.9092], ["Al", 0.7987, 0.7452, 0.7367], ["O", 0.7856, 0.4719, 0.7227], ["O", 0.0731, 0.8423, 0.7517], ["Al", 0.1102, 0.7127, 0.5014], ["Al", 0.2386, 0.558, 0.6646], ["Al", 0.2904, 0.1792, 0.5765], ["O", 0.3128, 0.0718, 0.751], ["O", 0.0111, 0.2827, 0.8701], ["Al", 0.0583, 0.0634, 0.6908], ["N", 0.116, 0.662, 0.5528], ["Al", 0.3865, 0.7236, 0.9077], ["Al", 0.6718, 0.9402, 0.5146], ["Al", 0.1401, 0.9054, 0.917], ["N", 0.625, 0.2175, 0.8413], ["Al", 0.6181, 0.7028, 0.688], ["Al", 0.3948, 0.1998, 0.7643], ["Al", 0.7306, 0.9808, 0.8952], ["N", 0.4101, 0.282, 0.5832], ["O", 0.002, 0.8257, 0.6682], ["Al", 0.438, 0.26, 0.5294], ["N", 0.6899, 0.019, 0.6977], ["N", 0.0141, 0.8295, 0.8913], ["N", 0.13, 0.0746, 0.4706], ["Al", 0.4568, 0.2581, 0.6366], ["N", 0.8822, 0.9079, 0.9612], ["Al", 0.6436, 0.4113, 0.5422], ["O", 0.5564, 0.332, 0.509], ["N", 0.0821, 0.5859, 0.8921], ["O", 0.3767, 0.0598, 0.5894], ["Al", 0.442, 0.9004, 0.6577], ["O", 0.5972, 0.276, 0.6616], ["Al", 0.628, 0.7986, 0.863], ["O", 0.9425, 0.0464, 0.726], ["N", 0.6484, 0.6801, 0.741], ["N", 0.0111, 0.3878, 0.7306], ["O", 0.5998, 0.9249, 0.5592], ["O", 0.6488, 0.0237, 0.9376], ["Al", 0.9998, 0.5248, 0.7606], ["Al", 0.1626, 0.0765, 0.8149], ["Al", 0.3389, 0.1756, 0.8814], ["O", 0.2362, 0.4441, 0.5672], ["N", 0.7802, 0.7187, 0.6797], ["O", 0.1618, 0.416, 0.6626], ["Al", 0.83, 0.4542, 0.8262], ["Al", 0.2044, 0.2681, 0.6546], ["N", 0.0362, 0.8572, 0.519], ["Al", 0.4848, 0.6431, 0.559], ["Al", 0.0054, 0.3126, 0.8173], ["Al", 0.966, 0.6072, 0.5571], ["Al", 0.9625, 0.9394, 0.7663], ["N", 0.7021, 0.5086, 0.8026], ["O", 0.5561, 0.9456, 0.4831], ["Al", 0.0094, 0.4036, 0.6757], ["O", 0.4902, 0.7466, 0.598], ["Al", 0.6291, 0.827, 0.5977], ["Al", 0.1668, 0.847, 0.6537], ["O", 0.7642, 0.8836, 0.6211], ["N", 0.3579, 0.5545, 0.7008], ["N", 0.182, 0.6944, 0.8244], ["N", 0.4032, 0.4202, 0.9725], ["O", 0.3382, 0.1927, 0.6603], ["Al", 0.2755, 0.9417, 0.5856], ["N", 0.2582, 0.8175, 0.8988], ["N", 0.4624, 0.7657, 0.683], ["Al", 0.047, 0.7977, 0.5715], ["Al", 0.8562, 0.3459, 0.7437], ["Al", 0.7387, 0.2042, 0.8078], ["N", 0.6494, 0.9716, 0.8495], ["N", 0.575, 0.587, 0.6532], ["Al", 0.9525, 0.5405, 0.9141], ["O", 0.4721, 0.809, 0.8746], ["N", 0.2464, 0.8176, 0.4868], ["N", 0.9257, 0.6468, 0.5029], ["O", 0.4825, 0.1907, 0.9579], ["O", 0.0524, 0.2815, 0.525], ["Al", 0.6617, 0.5214, 0.7514], ["N", 0.5278, 0.1745, 0.7407], ["Al", 0.6041, 0.2825, 0.7171], ["O", 0.6753, 0.6839, 0.5764], ["O", 0.7198, 0.5303, 0.5247], ["O", 0.6662, 0.7885, 0.812], ["Al", 0.6501, 0.196, 0.5072], ["N", 0.413, 0.3143, 0.8897], ["Al", 0.9704, 0.0371, 0.9385], ["N", 0.9244, 0.7243, 0.5913], ["Al", 0.4385, 0.6715, 0.6393], ["Al", 0.1095, 0.3619, 0.5683], ["N", 0.6406, 0.5227, 0.9457], ["O", 0.008, 0.0686, 0.6412], ["Al", 0.5824, 0.5685, 0.8291], ["Al", 0.1199, 0.5337, 0.8423], ["N", 0.9651, 0.4451, 0.5663], ["Al", 0.3777, 0.7804, 0.514], ["O", 0.733, 0.4297, 0.6096], ["Al", 0.7897, 0.0884, 0.7289], ["Al", 0.1583, 0.9472, 0.5051], ["N", 0.2758, 0.9507, 0.8185], ["O", 0.1311, 0.632, 0.4569], ["Al", 0.9005, 0.162, 0.6276], ["N", 0.8836, 0.4093, 0.4713], ["Al", 0.7934, 0.1476, 0.5629], ["N", 0.9201, 0.4255, 0.9547], ["N", 0.2951, 0.2289, 0.5097], ["N", 0.8963, 0.3052, 0.6463], ["Al", 0.3613, 0.454, 0.8703], ["O", 0.6377, 0.6415, 0.8711], ["Al", 0.1781, 0.8298, 0.7931], ["Al", 0.3771, 0.2925, 0.9408], ["N", 0.1238, 0.2315, 0.792], ["Al", 0.8761, 0.7973, 0.9189], ["N", 0.1064, 0.97, 0.964], ["N", 0.3197, 0.5858, 0.6177], ["O", 0.523, 0.1319, 0.5294], ["O", 0.4872, 0.4574, 0.8382], ["Al", 0.986, 0.9625, 0.862], ["N", 0.9961, 0.4784, 0.8113], ["N", 0.1463, 0.1898, 0.6978], ["N", 0.9428, 0.6492, 0.7337], ["Al", 0.2402, 0.5957, 0.5706], ["O", 0.7423, 0.8304, 0.8977], ["N", 0.4323, 0.0493, 0.8856], ["Al", 0.076, 0.096, 0.5923], ["Al", 0.3234, 0.6634, 0.7973], ["Al", 0.6948, 0.0032, 0.6448], ["O", 0.5267, 0.7194, 0.5153], ["O", 0.7618, 0.2434, 0.7226], ["N", 0.5421, 0.4282, 0.7294], ["O", 0.6585, 0.1751, 0.4557], ["N", 0.6997, 0.6398, 0.461], ["Al", 0.3735, 0.4547, 0.7437], ["N", 0.9446, 0.5276, 0.6534], ["O", 0.3014, 0.3185, 0.7443], ["Al", 0.6411, 0.5548, 0.6063], ["Al", 0.8728, 0.783, 0.6383], ["Al", 0.9088, 0.3499, 0.5242], ["N", 0.2297, 0.4277, 0.8455], ["Al", 0.4895, 0.4864, 0.6814], ["O", 0.7554, 0.075, 0.781], ["Al", 0.728, 0.5625, 0.9039], ["Al", 0.498, 0.0509, 0.9383], ["O", 0.3022, 0.5327, 0.7776], ["N", 0.8361, 0.4543, 0.8815], ["N", 0.1903, 0.7091, 0.684], ["Al", 0.1106, 0.1914, 0.902], ["O", 0.85, 0.6498, 0.924], ["O", 0.1801, 0.9738, 0.6847], ["O", 0.8902, 0.8712, 0.4526], ["Al", 0.3727, 0.9364, 0.7733], ["Al", 0.9009, 0.8043, 0.5002], ["O", 0.3953, 0.5712, 0.9012], ["O", 0.1328, 0.8855, 0.6016], ["O", 0.564, 0.9357, 0.6312], ["N", 0.8531, 0.3056, 0.7981], ["N", 0.1575, 0.2359, 0.6019], ["O", 0.4519, 0.6947, 0.954], ["Al", 0.4758, 0.0059, 0.5533], ["Al", 0.2898, 0.0813, 0.6973], ["Al", 0.1429, 0.2831, 0.7412], ["O", 0.346, 0.6509, 0.5391], ["N", 0.3894, 0.227, 0.8168], ["N", 0.3155, 0.7887, 0.761], ["Al", 0.5513, 0.0295, 0.7238], ["Al", 0.5021, 0.3088, 0.8434], ["N", 0.1761, 0.0515, 0.5526], ["Al", 0.3561, 0.9142, 0.8664], ["O", 0.4262, 0.0078, 0.692], ["O", 0.7552, 0.8176, 0.514], ["O", 0.2058, 0.171, 0.8567], ["Al", 0.6762, 0.6855, 0.519], ["N", 0.761, 0.287, 0.5373], ["Al", 0.7313, 0.2897, 0.6378], ["N", 0.0331, 0.9831, 0.8117], ["O", 0.8728, 0.0248, 0.8904], ["O", 0.4203, 0.3987, 0.6465], ["Al", 0.1295, 0.7246, 0.8764]]}, "structure_after_r2scan": {"lattice_angstrom": [[11.81, 0.0, 0.0], [0.0, 11.81, 0.0], [0.0, 0.0, 33.89]], "sites_fractional": [["In", 0.9875, 0.9829, 0.4342], ["In", 0.2461, 0.1833, 0.4485], ["In", 0.007, 0.4911, 0.4426], ["In", 0.2318, 0.74, 0.4319], ["In", 0.5453, 0.0176, 0.432], ["In", 0.7677, 0.2676, 0.4359], ["In", 0.551, 0.5451, 0.4303], ["In", 0.7607, 0.7474, 0.4231], ["P", 0.1385, 0.3547, 0.4026], ["P", 0.3831, 0.1159, 0.3958], ["P", 0.1212, 0.8726, 0.3886], ["P", 0.3797, 0.6254, 0.3949], ["P", 0.6279, 0.3775, 0.3922], ["P", 0.878, 0.1271, 0.3934], ["P", 0.6335, 0.8764, 0.3853], ["P", 0.8922, 0.609, 0.3893], ["In", 0.008, 0.2543, 0.3513], ["In", 0.2519, 0.9999, 0.3488], ["In", 0.9994, 0.7467, 0.3465], ["In", 0.2467, 0.4897, 0.3526], ["In", 0.4985, 0.2513, 0.3497], ["In", 0.758, 0.0076, 0.3464], ["In", 0.498, 0.7508, 0.3472], ["In", 0.7531, 0.5002, 0.3473], ["P", 0.125, 0.125, 0.3049], ["P", 0.375, 0.375, 0.3049], ["P", 0.125, 0.625, 0.3049], ["P", 0.375, 0.875, 0.3049], ["P", 0.625, 0.125, 0.3049], ["P", 0.875, 0.375, 0.3049], ["P", 0.625, 0.625, 0.3049], ["P", 0.875, 0.875, 0.3049], ["In", 0.0, 0.0, 0.2614], ["In", 0.25, 0.25, 0.2614], ["In", 0.0, 0.5, 0.2614], ["In", 0.25, 0.75, 0.2614], ["In", 0.5, 0.0, 0.2614], ["In", 0.75, 0.25, 0.2614], ["In", 0.5, 0.5, 0.2614], ["In", 0.75, 0.75, 0.2614], ["P", 0.125, 0.375, 0.2178], ["P", 0.375, 0.125, 0.2178], ["P", 0.125, 0.875, 0.2178], ["P", 0.375, 0.625, 0.2178], ["P", 0.625, 0.375, 0.2178], ["P", 0.875, 0.125, 0.2178], ["P", 0.625, 0.875, 0.2178], ["P", 0.875, 0.625, 0.2178], ["In", 0.0, 0.25, 0.1742], ["In", 0.25, 0.0, 0.1742], ["In", 0.0, 0.75, 0.1742], ["In", 0.25, 0.5, 0.1742], ["In", 0.5, 0.25, 0.1742], ["In", 0.75, 0.0, 0.1742], ["In", 0.5, 0.75, 0.1742], ["In", 0.75, 0.5, 0.1742], ["P", 0.125, 0.125, 0.1307], ["P", 0.375, 0.375, 0.1307], ["P", 0.125, 0.625, 0.1307], ["P", 0.375, 0.875, 0.1307], ["P", 0.625, 0.125, 0.1307], ["P", 0.875, 0.375, 0.1307], ["P", 0.625, 0.625, 0.1307], ["P", 0.875, 0.875, 0.1307], ["In", 0.9929, 0.0085, 0.0864], ["In", 0.2428, 0.2526, 0.088], ["In", 0.9898, 0.512, 0.0838], ["In", 0.2391, 0.7576, 0.0905], ["In", 0.4898, 0.0088, 0.0862], ["In", 0.751, 0.2471, 0.087], ["In", 0.5015, 0.5044, 0.0868], ["In", 0.752, 0.7456, 0.0839], ["P", 0.1088, 0.3687, 0.0423], ["P", 0.3586, 0.1311, 0.0425], ["P", 0.1444, 0.9018, 0.0491], ["P", 0.3647, 0.636, 0.0464], ["P", 0.6415, 0.3865, 0.0442], ["P", 0.8595, 0.1236, 0.0376], ["P", 0.6091, 0.8729, 0.0426], ["P", 0.8779, 0.6378, 0.0336], ["In", 0.9708, 0.2713, 0.9923], ["In", 0.2343, 0.0392, 0.982], ["In", 0.9932, 0.8292, 0.0038], ["In", 0.2675, 0.4748, 0.0111], ["In", 0.4913, 0.2756, 0.0106], ["In", 0.7324, 0.975, 0.9938], ["In", 0.4507, 0.791, 0.0002], ["In", 0.7579, 0.4888, 0.9874], ["Al", 0.1285, 0.1466, 0.5156], ["Al", 0.8668, 0.4127, 0.6162], ["O", 0.2893, 0.8461, 0.6333], ["Al", 0.5261, 0.0633, 0.8521], ["O", 0.3955, 0.9388, 0.97], ["Al", 0.2223, 0.2712, 0.8235], ["Al", 0.8387, 0.554, 0.6934], ["O", 0.4565, 0.6404, 0.8062], ["O", 0.362, 0.8744, 0.5537], ["O", 0.0634, 0.0155, 0.8939], ["Al", 0.0325, 0.719, 0.7126], ["O", 0.8033, 0.8447, 0.7654], ["N", 0.7248, 0.1107, 0.6171], ["O", 0.7246, 0.0406, 0.5231], ["N", 0.5076, 0.4666, 0.5723], ["Al", 0.3661, 0.4113, 0.5968], ["N", 0.5116, 0.8987, 0.7689], ["Al", 0.315, 0.6897, 0.7128], ["Al", 0.6604, 0.9133, 0.798], ["O", 0.9174, 0.1083, 0.5768], ["Al", 0.7941, 0.5211, 0.4832], ["N", 0.2295, 0.1733, 0.9349], ["N", 0.9574, 0.1743, 0.9397], ["Al", 0.47, 0.5231, 0.9472], ["Al", 0.538, 0.7382, 0.7767], ["Al", 0.8902, 0.3045, 0.9107], ["Al", 0.7785, 0.7175, 0.7382], ["O", 0.7657, 0.4456, 0.7254], ["O", 0.0518, 0.8174, 0.7541], ["Al", 0.1115, 0.6993, 0.505], ["Al", 0.2197, 0.5329, 0.6659], ["Al", 0.2645, 0.1544, 0.5779], ["O", 0.2884, 0.0475, 0.7528], ["O", 0.9886, 0.2594, 0.8716], ["Al", 0.0339, 0.0365, 0.6919], ["N", 0.0973, 0.6395, 0.555], ["Al", 0.3637, 0.7011, 0.9086], ["Al", 0.6518, 0.9125, 0.514], ["Al", 0.1166, 0.8834, 0.9175], ["N", 0.6018, 0.1938, 0.8428], ["Al", 0.6005, 0.6756, 0.6886], ["Al", 0.3709, 0.1756, 0.7659], ["Al", 0.707, 0.9592, 0.8961], ["N", 0.3875, 0.254, 0.5859], ["O", 0.9801, 0.7984, 0.6703], ["Al", 0.4197, 0.2224, 0.5333], ["N", 0.661, 0.9912, 0.6972], ["N", 0.9908, 0.8082, 0.8918], ["N", 0.1137, 0.0537, 0.472], ["Al", 0.4322, 0.2308, 0.6388], ["N", 0.8618, 0.889, 0.9626], ["Al", 0.6191, 0.3808, 0.5406], ["O", 0.5324, 0.2939, 0.5104], ["N", 0.0579, 0.5654, 0.8922], ["O", 0.3429, 0.0384, 0.5962], ["Al", 0.418, 0.8783, 0.6572], ["O", 0.5747, 0.2461, 0.6628], ["Al", 0.6043, 0.7766, 0.8642], ["O", 0.9169, 0.0187, 0.7267], ["N", 0.6263, 0.6531, 0.7421], ["N", 0.9877, 0.3594, 0.7323], ["O", 0.5879, 0.8882, 0.559], ["O", 0.6279, 0.0048, 0.9387], ["Al", 0.975, 0.4965, 0.7621], ["Al", 0.1385, 0.0537, 0.8164], ["Al", 0.3174, 0.154, 0.8827], ["O", 0.2144, 0.4195, 0.569], ["N", 0.7616, 0.6896, 0.682], ["O", 0.1417, 0.3901, 0.6652], ["Al", 0.8062, 0.4278, 0.8278], ["Al", 0.1817, 0.2419, 0.6566], ["N", 0.0218, 0.8316, 0.5201], ["Al", 0.468, 0.6128, 0.5586], ["Al", 0.9818, 0.2872, 0.819], ["Al", 0.9457, 0.5838, 0.558], ["Al", 0.9394, 0.9145, 0.7679], ["N", 0.6787, 0.4827, 0.8042], ["O", 0.5463, 0.9156, 0.4791], ["Al", 0.9873, 0.3744, 0.6772], ["O", 0.4814, 0.716, 0.5988], ["Al", 0.6212, 0.7846, 0.5939], ["Al", 0.1437, 0.8208, 0.6553], ["O", 0.7269, 0.8484, 0.6252], ["N", 0.3408, 0.5318, 0.7017], ["N", 0.1623, 0.669, 0.8252], ["N", 0.3881, 0.4009, 0.9739], ["O", 0.3155, 0.1692, 0.6643], ["Al", 0.2524, 0.9176, 0.5876], ["N", 0.2349, 0.7947, 0.8999], ["N", 0.4477, 0.7434, 0.6823], ["Al", 0.0254, 0.7745, 0.5732], ["Al", 0.8331, 0.3171, 0.7452], ["Al", 0.7141, 0.1774, 0.8087], ["N", 0.6248, 0.9484, 0.8508], ["N", 0.5567, 0.5592, 0.654], ["Al", 0.9301, 0.5187, 0.9145], ["O", 0.4488, 0.7867, 0.8757], ["N", 0.2372, 0.8036, 0.4907], ["N", 0.8991, 0.6176, 0.5046], ["O", 0.4647, 0.1722, 0.9591], ["O", 0.0322, 0.2582, 0.5268], ["Al", 0.6397, 0.4945, 0.7529], ["N", 0.5039, 0.1475, 0.7425], ["Al", 0.5805, 0.2544, 0.7182], ["O", 0.6624, 0.6458, 0.5748], ["O", 0.6888, 0.4981, 0.5204], ["O", 0.643, 0.7655, 0.8132], ["Al", 0.629, 0.164, 0.5094], ["N", 0.3915, 0.2919, 0.8915], ["Al", 0.949, 0.0156, 0.9392], ["N", 0.903, 0.7021, 0.5928], ["Al", 0.4219, 0.6453, 0.6397], ["Al", 0.0875, 0.3375, 0.5702], ["N", 0.6222, 0.5053, 0.9475], ["O", 0.9851, 0.0411, 0.6424], ["Al", 0.5597, 0.5444, 0.8305], ["Al", 0.0975, 0.5098, 0.8433], ["N", 0.9434, 0.421, 0.5681], ["Al", 0.3678, 0.7663, 0.5182], ["O", 0.7119, 0.4002, 0.6119], ["Al", 0.7633, 0.0586, 0.7289], ["Al", 0.1407, 0.9282, 0.5068], ["N", 0.2507, 0.9251, 0.8194], ["O", 0.1198, 0.6205, 0.4603], ["Al", 0.8777, 0.1335, 0.6285], ["N", 0.8674, 0.3846, 0.4726], ["Al", 0.7732, 0.1206, 0.5633], ["N", 0.9028, 0.4058, 0.9559], ["N", 0.2763, 0.2024, 0.5127], ["N", 0.8736, 0.2762, 0.6477], ["Al", 0.3385, 0.4308, 0.8723], ["O", 0.615, 0.6192, 0.8722], ["Al", 0.1598, 0.8018, 0.7935], ["Al", 0.3557, 0.2711, 0.9426], ["N", 0.1015, 0.2076, 0.7938], ["Al", 0.8535, 0.7771, 0.9201], ["N", 0.0846, 0.9458, 0.9646], ["N", 0.3019, 0.5601, 0.6189], ["O", 0.509, 0.0969, 0.5387], ["O", 0.464, 0.4346, 0.84], ["Al", 0.9612, 0.942, 0.8629], ["N", 0.9724, 0.4523, 0.813], ["N", 0.1212, 0.1633, 0.6995], ["N", 0.923, 0.6224, 0.7357], ["Al", 0.2222, 0.5717, 0.5721], ["O", 0.7186, 0.8088, 0.8993], ["N", 0.4089, 0.0262, 0.8872], ["Al", 0.0541, 0.068, 0.5936], ["Al", 0.3023, 0.6363, 0.7978], ["Al", 0.6634, 0.9793, 0.6439], ["O", 0.5107, 0.6932, 0.5161], ["O", 0.7381, 0.2148, 0.7242], ["N", 0.5203, 0.4007, 0.7306], ["O", 0.643, 0.1515, 0.4576], ["N", 0.6851, 0.6197, 0.46], ["Al", 0.3517, 0.4292, 0.744], ["N", 0.9238, 0.499, 0.6552], ["O", 0.2784, 0.2932, 0.7452], ["Al", 0.62, 0.5221, 0.6068], ["Al", 0.8515, 0.7541, 0.6406], ["Al", 0.8877, 0.326, 0.5255], ["N", 0.2064, 0.4038, 0.8481], ["Al", 0.4706, 0.4599, 0.6824], ["O", 0.7287, 0.048, 0.7814], ["Al", 0.7065, 0.5418, 0.9047], ["Al", 0.4772, 0.0322, 0.9397], ["O", 0.2801, 0.5063, 0.778], ["N", 0.8138, 0.4314, 0.8834], ["N", 0.1699, 0.6829, 0.6856], ["Al", 0.0891, 0.1694, 0.9033], ["O", 0.8287, 0.6287, 0.9253], ["O", 0.1568, 0.9481, 0.6862], ["O", 0.8784, 0.8493, 0.4538], ["Al", 0.3492, 0.9114, 0.7741], ["Al", 0.8867, 0.7764, 0.5005], ["O", 0.3729, 0.5488, 0.903], ["O", 0.1078, 0.866, 0.6036], ["O", 0.5226, 0.941, 0.625], ["N", 0.8291, 0.2788, 0.7999], ["N", 0.1332, 0.2104, 0.604], ["O", 0.4324, 0.676, 0.9547], ["Al", 0.4699, 0.9774, 0.572], ["Al", 0.2653, 0.0562, 0.6993], ["Al", 0.1198, 0.2573, 0.7427], ["O", 0.3279, 0.6321, 0.5412], ["N", 0.3657, 0.2034, 0.8186], ["N", 0.2953, 0.7626, 0.7617], ["Al", 0.5254, 0.003, 0.7249], ["Al", 0.4793, 0.286, 0.8447], ["N", 0.155, 0.0282, 0.5537], ["Al", 0.3325, 0.8911, 0.8674], ["O", 0.3992, 0.978, 0.6942], ["O", 0.7398, 0.7913, 0.5138], ["O", 0.184, 0.1478, 0.8586], ["Al", 0.6608, 0.6581, 0.5169], ["N", 0.7401, 0.2603, 0.5383], ["Al", 0.7087, 0.2604, 0.6386], ["N", 0.0051, 0.9672, 0.8129], ["O", 0.8489, 0.0035, 0.8919], ["O", 0.4002, 0.3728, 0.648], ["Al", 0.1064, 0.7029, 0.8765]]}, "definitions": "The barrier for holes is the channel's valence edge less the insulator's, and that for electrons is the insulator's conduction edge less the channel's. By our own rule, the glass's valence edge passes over one filled level for every 20 anions, which in oxides usually puts it 0.2 to 0.7 eV under the highest, and with nitrogen can put it further. Its conduction edge passes over up to as many empty levels that are spread over fewer than ten atoms.", "run_times": ["r²SCAN and HSE06 on the channel's crystal in our DFT code (8 atoms): 28 s on 16 vCPUs (AMD EPYC).", "melt, quench and vibrations of the glass with PET-MAD, 6 runs (132 atoms): 2,852 to 2,933 s each on 4 vCPUs (AMD EPYC).", "r²SCAN relaxation of the glass in our DFT code, 6 runs (132 atoms): 133 to 817 s each on 16 vCPUs (AMD EPYC, Intel Xeon).", "levels of the glass in our DFT code, once with HSE06 and twice with dielectric-dependent PBE0, 6 runs (132 atoms): 118 to 254 s each on 16 vCPUs (AMD EPYC, Intel Xeon).", "melt and quench of the insulator on the channel with PET-MAD, 10 runs (289 atoms): 719 to 1,410 s each on 16 vCPUs (AMD EPYC, Intel Xeon).", "r²SCAN relaxation of the stack in our DFT code, 10 runs (289 atoms): 166 to 870 s each on 16 vCPUs (AMD EPYC, Intel Xeon)."]}